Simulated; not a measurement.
{"formula": "Hg4SeS3", "space_group": "Pmn2_1", "property": "phonon spectrum", "method": {"name": "harmonic phonons by finite displacements in r²SCAN+rVV10", "program": "The DFT code for the forces and phonopy 4.13 for the interpolation, with our own scripts for the force constants and sums", "known_error": "In our tests on crystals that r²SCAN makes metals without moments, the entropy at 298 K was typically 2% from the measured one and at worst 13% too low (13 crystals), the highest optical frequency at Γ, without any longitudinal shift, typically 4% and at worst 14% (14), and the zone's boundary wasn't tested."}, "notes": ["The force constants are from frozen waves at 8 distinct wavevectors, on a superlattice that is at least 13 Å across. The softest waves were calculated again with more k-points.", "The electrons are smeared by 0.15 eV, which weakens any anomaly that comes from the Fermi surface.", "The sums over the modes are given whether or not the crystal survives to each temperature, and leave out anharmonicity, thermal expansion and the electrons' part.", "The k-points can move a metal's low modes far: in our tests a denser mesh raised one by half in one metal, and made a large imaginary one real in another.", "An instability that the Fermi surface causes between the calculated wavevectors could be missed, as could a weak one to a uniform strain.", "The Debye temperature is that of a Debye spectrum with the same mean frequency, and can lie far from the usual one, which rests on the sound waves.", "Wavevectors q are in the reciprocal axes of the conventional cell.", "The values leave out spin–orbit coupling."], "caution": "Some of these results are doubtful; see the notes after them.", "values": {"has_imaginary_modes": false, "highest_frequency_cm-1": 282, "optical_frequencies_at_gamma_cm-1": [13, 16, 18, 18, 23, 25, 25, 26, 27, 28, 29, 31, 32, 33, 81, 82, 85, 88, 89, 92, 95, 139, 145, 145, 157, 158, 158, 211, 212, 214, 216, 225, 232, 232, 242, 247, 259, 261, 266, 269, 269, 269, 276, 278, 280], "frequencies_at_zone_boundary_cm-1": {"q = (0, 1/2, 0)": [12, 12, 15, 17, 18, 18, 20, 21, 21, 23, 25, 26, 30, 31, 31, 33, 63, 64, 84, 85, 88, 89, 94, 95, 150, 154, 154, 156, 160, 170, 206, 214, 216, 228, 231, 232, 242, 249, 254, 254, 257, 259, 261, 268, 271, 274, 277, 281], "q = (1/2, 0, 1/2)": [12, 12, 14, 14, 23, 23, 25, 25, 27, 27, 29, 29, 30, 30, 31, 31, 76, 76, 77, 77, 91, 91, 94, 94, 156, 156, 160, 160, 167, 167, 220, 220, 232, 232, 235, 235, 248, 248, 253, 253, 256, 256, 265, 265, 265, 265, 276, 276], "q = (0, 0, 1/2)": [15, 15, 15, 15, 17, 17, 19, 19, 19, 19, 20, 20, 29, 29, 31, 31, 69, 69, 90, 90, 91, 91, 94, 94, 153, 153, 153, 153, 163, 163, 215, 215, 218, 218, 239, 239, 245, 245, 256, 256, 256, 256, 260, 260, 272, 272, 275, 275], "q = (0, 1/2, 1/2)": [16, 16, 16, 16, 19, 19, 19, 19, 22, 22, 24, 24, 26, 26, 29, 29, 80, 80, 81, 81, 94, 94, 94, 94, 157, 157, 160, 160, 165, 165, 221, 221, 236, 236, 236, 236, 240, 240, 242, 242, 256, 256, 265, 265, 266, 266, 274, 274], "q = (1/2, 1/2, 1/2)": [18, 18, 21, 21, 22, 22, 23, 23, 26, 26, 27, 27, 28, 28, 28, 28, 85, 85, 86, 86, 86, 86, 88, 88, 162, 162, 162, 162, 163, 163, 232, 232, 235, 235, 242, 242, 243, 243, 243, 243, 256, 256, 260, 260, 267, 267, 272, 272], "q = (1/2, 0, 0)": [19, 19, 21, 21, 22, 22, 24, 24, 27, 27, 29, 29, 31, 31, 33, 33, 55, 55, 85, 85, 88, 88, 91, 91, 150, 150, 155, 155, 169, 169, 214, 214, 219, 219, 248, 248, 249, 249, 252, 252, 255, 255, 264, 264, 274, 274, 280, 280], "q = (1/2, 1/2, 0)": [19, 19, 22, 22, 24, 24, 25, 25, 26, 26, 27, 27, 31, 31, 32, 32, 73, 73, 74, 74, 89, 89, 92, 92, 153, 153, 160, 160, 166, 166, 213, 213, 226, 226, 240, 240, 248, 248, 251, 251, 258, 258, 268, 268, 272, 272, 276, 276]}, "dispersion_cm-1": {"(ζ, 0, 0)": {"ζ = 0": [0, 0, 0, 13, 16, 18, 18, 23, 25, 25, 26, 27, 28, 29, 31, 32, 33, 81, 82, 85, 89, 89, 92, 95, 139, 145, 145, 157, 157, 158, 211, 212, 214, 216, 225, 232, 232, 242, 247, 259, 261, 266, 269, 269, 269, 276, 278, 280], "ζ = 1/4*": [6, 11, 11, 17, 21, 24, 25, 25, 26, 27, 28, 29, 29, 31, 31, 32, 34, 72, 84, 87, 88, 88, 91, 94, 143, 148, 156, 157, 161, 163, 212, 214, 221, 222, 228, 228, 241, 244, 251, 256, 261, 262, 264, 270, 272, 276, 279, 281], "ζ = 1/2": [19, 19, 21, 21, 22, 22, 24, 24, 27, 27, 29, 29, 31, 31, 33, 33, 55, 55, 85, 85, 88, 88, 91, 91, 150, 150, 155, 155, 169, 169, 214, 214, 219, 219, 248, 248, 249, 249, 252, 252, 255, 255, 264, 264, 274, 274, 280, 280]}, "(0, ζ, 0)": {"ζ = 0": [0, 0, 0, 13, 16, 18, 18, 23, 25, 25, 26, 27, 28, 29, 31, 32, 33, 81, 82, 85, 89, 89, 92, 95, 139, 145, 145, 157, 157, 158, 211, 212, 214, 216, 225, 232, 232, 242, 247, 259, 261, 266, 269, 269, 269, 276, 278, 280], "ζ = 1/4*": [6, 11, 12, 15, 16, 19, 21, 23, 24, 25, 26, 27, 29, 30, 31, 32, 39, 80, 83, 83, 87, 90, 94, 94, 143, 149, 156, 157, 159, 161, 209, 212, 218, 226, 231, 232, 232, 233, 254, 255, 257, 264, 266, 270, 273, 273, 279, 281], "ζ = 1/2": [12, 12, 15, 17, 18, 18, 20, 21, 21, 23, 25, 26, 30, 31, 31, 33, 63, 64, 84, 85, 88, 89, 94, 95, 150, 154, 154, 156, 160, 170, 206, 214, 216, 228, 231, 232, 242, 249, 254, 254, 257, 259, 261, 268, 271, 274, 277, 281]}, "(0, 0, ζ)": {"ζ = 0": [0, 0, 0, 13, 16, 18, 18, 23, 25, 25, 26, 27, 28, 29, 31, 32, 33, 81, 82, 85, 89, 89, 92, 95, 139, 145, 145, 157, 157, 158, 211, 212, 214, 216, 225, 232, 232, 242, 247, 259, 261, 266, 269, 269, 269, 276, 278, 280], "ζ = 1/4*": [5, 12, 12, 16, 17, 18, 20, 20, 21, 23, 23, 26, 27, 28, 32, 32, 45, 83, 84, 86, 89, 91, 92, 96, 148, 148, 156, 156, 158, 159, 213, 214, 216, 222, 224, 232, 236, 244, 251, 254, 256, 265, 265, 267, 270, 276, 277, 280], "ζ = 1/2": [15, 15, 15, 15, 17, 17, 19, 19, 19, 19, 20, 20, 29, 29, 31, 31, 69, 69, 90, 90, 91, 91, 94, 94, 153, 153, 153, 153, 163, 163, 215, 215, 218, 218, 239, 239, 245, 245, 256, 256, 256, 256, 260, 260, 272, 272, 275, 275]}}, "density_of_states": {"bin_width_cm-1": 20, "percent_of_modes": [10, 24, 1, 3, 13, 0, 0, 8, 5, 0, 3, 10, 11, 13, 0]}, "mean_frequency_cm-1": 135, "mean_frequency_by_element_cm-1": {"Hg": 55, "Se": 146, "S": 237}, "debye_temperature_of_the_mean_frequency_K": 259, "widest_gap_cm-1": 43, "branch_groups": [{"branches": 24, "range_cm-1": [0, 96], "kinetic_energy_percent": {"Hg": 93}}, {"branches": 6, "range_cm-1": [139, 170], "kinetic_energy_percent": {"Se": 82, "Hg": 14}}, {"branches": 18, "range_cm-1": [206, 282], "kinetic_energy_percent": {"S": 93}}], "zero_point_energy_meV_per_atom": 25.1, "vibrational_free_energy_meV_per_atom": {"50 K": 21, "100 K": 11, "200 K": -21, "298 K": -65, "600 K": -242, "1000 K": -537}, "vibrational_entropy_J_per_K_mol_atoms": {"50 K": 14.1, "100 K": 24.1, "200 K": 38.1, "298 K": 47.3, "600 K": 64.3, "1000 K": 76.9}, "isochoric_heat_capacity_J_per_K_mol_atoms": {"50 K": 11.7, "100 K": 17.5, "200 K": 22.3, "298 K": 23.7, "600 K": 24.6, "1000 K": 24.8}, "isochoric_specific_heat_at_298_K_J_per_g_K": 0.194, "mean_on_site_force_constant_N_per_m": {"Hg": 67, "Se": 111, "S": 111}, "rms_displacement_along_one_axis_at_298_K_Å": null, "rms_displacement_along_one_axis_at_0_K_Å": null, "rms_displacement_by_axis_at_298_K_Å": null}, "structure": {"cell": {"a": 8.417, "b": 7.297, "c": 6.884}, "sites": [["Hg", "2a", 0, 0.1611, 0], ["Hg", "2a", 0, 0.8212, 0.4847], ["Hg", "4b", 0.2442, 0.6625, 0.9818], ["Se", "2a", 0, 0.1648, 0.6124], ["S", "2a", 0, 0.8288, 0.1124], ["S", "4b", 0.2486, 0.3342, 0.1105]], "relaxed_in": "r²SCAN+rVV10", "starting_structure": "a calculated one from the Alexandria database"}, "ground_state": {"method": "r²SCAN+rVV10", "program": "dft", "energy_above_hull_meV_per_atom": 42, "magnetic_order": "none"}, "notes_on_the_results": {"notes": ["No mode is imaginary at the wavevectors that were calculated. Between them the interpolation dips to 7i cm⁻¹ in a few modes, which is probably its own error.", "The zone's boundary is listed only where a wave doubles the cell. The softest mode there has 92% of its kinetic energy on Hg. Hg moves furthest.", "The displacements are unsettled and may be far off, and the sums at 50 to 200 K are less sure than the rest, since they rest on the longest waves, which the interpolation makes too soft.", "It's calculated as a metal, without LO–TO splitting, so if the real crystal has a gap, the top of each band of modes may be too low.", "The dispersion's lines are in the reciprocal axes of the conventional cell, and run from Γ up to the wave that doubles the primitive cell. A point with * is interpolated, which is least sure for the lowest branches, and can make a real mode imaginary. Here the interpolation may well make the lowest modes too soft.", "The remaining notes are on the crystal's structure and ground state.", "The ground state's bands, in r²SCAN+rVV10, touch or overlap only slightly, and that functional can close a real gap."]}, "run_times": {"this_property": ["r²SCAN+rVV10 single point, 164 runs: from 26 s (16 atoms, 128 k-points) to 5.3 min (32 atoms, 128 k-points) on 16 vCPUs, summing to 4.4 h.", "phonopy, phonon spectrum and thermal properties from given force constants (16 atoms): 2 s on 4 vCPUs (Intel Xeon).", "phonopy, phonon density of states from given force constants (16 atoms): 1 s on 4 vCPUs (Intel Xeon).", "phonopy, phonon dispersion from given force constants (16 atoms): 2 s on 4 vCPUs (Intel Xeon).", "Together these used 70 vCPU-hours."]}}